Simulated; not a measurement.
{"formula": "Cr3Te4", "space_group": "C2/m", "property": "Raman spectrum", "method": {"name": "harmonic modes at Γ, from force constants by displacements in r²SCAN+rVV10", "program": "The DFT code, with our own scripts for the modes and their symmetries", "known_error": "In our tests on 8 metals, half of 23 measured Raman lines were met within 2.1%, but three were 13 to 15% off."}, "notes": ["Only a few kinds of bond are examined in naming a mode's motion, so it may also stretch others.", "The lines' areas aren't calculated.", "Scattering by magnons is left out.", "The k-points can move a metal's low modes far: in our tests a denser mesh raised one by half in one metal, and made a large imaginary one real in another.", "The values leave out spin–orbit coupling.", "The remaining notes are on the crystal's structure and ground state.", "r²SCAN+rVV10 can give a metal moments that are too large, or that the real one lacks, and can choose the wrong order.", "r²SCAN's large moments on Cr made several metals' volumes over 5% too large in our tests."], "caution": "Some of these results are doubtful; see the notes after them.", "values": {"lines_allowed_by_symmetry": 9, "strongest_line_cm-1": null, "strongest_line_percent_of_area": null, "strongest_line_efficiency_1e-9_per_cm_per_sr": null, "total_efficiency_1e-9_per_cm_per_sr": null, "lines": [{"frequency_cm-1": 76, "symmetry": "Ag", "kinetic_energy_and_motion": "Te 90%"}, {"frequency_cm-1": 77, "symmetry": "Bg", "kinetic_energy_and_motion": "Te 81%, Cr 19%"}, {"frequency_cm-1": 103, "symmetry": "Ag", "kinetic_energy_and_motion": "Te 89%"}, {"frequency_cm-1": 111, "symmetry": "Bg", "kinetic_energy_and_motion": "Te 100%"}, {"frequency_cm-1": 118, "symmetry": "Ag", "kinetic_energy_and_motion": "Te 96%"}, {"frequency_cm-1": 134, "symmetry": "Ag", "kinetic_energy_and_motion": "Te 94%"}, {"frequency_cm-1": 197, "symmetry": "Bg", "kinetic_energy_and_motion": "Cr 81%, Te 19%; stretches Cr–Te"}, {"frequency_cm-1": 201, "symmetry": "Ag", "kinetic_energy_and_motion": "Cr 83%, Te 17%; stretches Cr–Te"}, {"frequency_cm-1": 219, "symmetry": "Ag", "kinetic_energy_and_motion": "Cr 87%; stretches Cr–Te"}], "optical_modes_by_where_symmetry_allows_them": {"Raman": "6Ag + 3Bg", "infrared": "3Au + 6Bu"}}, "structure": {"cell": {"a": 14.118, "b": 3.978, "c": 6.936, "beta": 118.01}, "sites": [["Cr", "2a", 0, 0, 0], ["Cr", "4i", 0.2592, 0, 0.2778], ["Te", "4i", 0.1209, 0, 0.4532], ["Te", "4i", 0.367, 0, 0.0267]], "relaxed_in": "r²SCAN+rVV10", "starting_structure": "a calculated one from the Materials Project"}, "ground_state": {"method": "r²SCAN+rVV10", "program": "dft", "energy_above_hull_meV_per_atom": 0, "magnetic_order": "ferromagnetic"}, "notes_on_the_results": {"notes": ["In r²SCAN+rVV10 the crystal has no gap, so any laser would be in resonance.", "A separate calculation of its harmonic spectrum, by frozen waves, found no imaginary mode at its own wavevectors."]}, "run_times": {"this_property": ["r²SCAN+rVV10 finite-difference Γ-point phonons with their ground state (7 atoms, 512 k-points, spin-polarised): 25 min on 16 vCPUs (Intel Xeon)."]}}